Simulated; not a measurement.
{"formula": "VRh5Pt6", "space_group": "Immm", "property": "electric field gradients and quadrupole couplings", "method": {"name": "r²SCAN", "program": "dft", "known_error": "These runs use the DFT code's usual PAW data, as the ground state did."}, "notes": ["The gradients are for atoms at rest. Vzz is the tensor's principal value of largest size. A coupling is the size of eQVzz/h, for the isotope's tabulated quadrupole moment Q (Stone, IAEA, INDC(NDS)-0833, 2021). A site's number counts its element's sites in the structure's order.", "Spin–orbit coupling is left out, which can move the gradients at and beside Pt. In our tests it moved some heavy elements' by next to nothing, and Bi's in Bi₂Se₃ by over half.", "The gradients are those of the magnetic state, whose order, uneven filling of the orbitals or slight distortion can give a site a gradient or an asymmetry that the structure's symmetry forbids. Where it makes a site's atoms differ, the largest is given. An NQR line leaves out the hyperfine field of that order, which would split it."], "caution": "Some of these results are doubtful; see the notes after them.", "structure": {"cell": {"a": 3.846, "b": 7.771, "c": 11.571}, "sites": [["V", "2a", 0, 0, 0], ["Rh", "2d", 0.5, 0, 0.5], ["Rh", "4i", 0, 0, 0.3384], ["Rh", "4j", 0.5, 0, 0.161], ["Pt", "4h", 0, 0.2577, 0.5], ["Pt", "8l", 0, 0.2463, 0.1663]], "relaxed_in": "r²SCAN", "starting_structure": "a calculated one from the Alexandria database"}, "values": {"sites": {"V": {"Vzz_1e21_V_per_m2": -0.36, "asymmetry": 0.39, "isotope": "51V", "quadrupole_coupling_size_MHz": 0.449, "highest_NQR_line_MHz": 0.095}, "Rh1": {"Vzz_1e21_V_per_m2": -2.0, "asymmetry": 0.82}, "Rh2": {"Vzz_1e21_V_per_m2": -0.5, "asymmetry": 0.26}, "Rh3": {"Vzz_1e21_V_per_m2": -1.28, "asymmetry": 0.51}, "Pt1": {"Vzz_1e21_V_per_m2": -0.73, "asymmetry": 0.78, "Vzz_axis": "along c"}, "Pt2": {"Vzz_1e21_V_per_m2": 1.29, "asymmetry": 0.99}}}, "ground_state": {"method": "r²SCAN", "program": "dft", "energy_above_hull_meV_per_atom": 40, "magnetic_order": "ferrimagnetic", "kind_of_order_is_decided_in_this_method": false}, "notes_on_the_results": {"notes": ["At Pt1, a coarser mesh of k-points changes the gradient by 21%.", "At Pt2, a coarser mesh of k-points changes the gradient by 12%.", "By Löwdin's projections in the DFT code, Pt1's d orbitals hold 8.85 electrons, and dxy + dx²−y² − (dxz + dyz)/2 − dz² is +0.04, with z along the axis of Vzz; Pt2's d orbitals hold 8.87 electrons, and dxy + dx²−y² − (dxz + dyz)/2 − dz² is −0.02, with z along the axis of Vzz. These counts move charge from anions to cations, so they compare only between sites with like neighbours, and to about 0.03 electron. A positive imbalance makes Vzz more positive, but uneven p orbitals, which aren't counted, often outweigh it.", "The gradient at Pt1 and Pt2 is what is left of large parts that cancel.", "At V, Rh1, Rh2 and Rh3, a coarser mesh of k-points may change the gradient by up to a quarter, or by 0.04 × 10²¹ V/m² where it is small.", "We haven't compared a gradient at Pt1 and Pt2 with measurement, so the known error doesn't cover it.", "Where the asymmetry is near 1, Vzz's sign and axis say little.", "The remaining notes are on the crystal's structure and ground state.", "The magnetic order is undecided, since the lowest states are too close to rank with confidence. DFT often gives a metal weak moments that the real one lacks, so this one's may not be real.", "Spin–orbit coupling takes the ground state's largest spin moment from 0.44 to 0.22 μB."]}, "run_times": {"this_property": ["r²SCAN single point with electric field gradients (12 atoms, 1,080 k-points, spin-polarised): 2.5 min on 16 vCPUs (Intel Xeon).", "r²SCAN single point with electric field gradients on a coarser k-mesh as a check (12 atoms, 540 k-points, spin-polarised): 90 s on 16 vCPUs (Intel Xeon).", "r²SCAN single point (12 atoms, 540 k-points, spin-polarised): 2.5 min on 16 vCPUs (Intel Xeon).", "Together these used 1.7 vCPU-hours."]}}